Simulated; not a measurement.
{"formula": "YMnO3", "space_group": "P6_3cm", "property": "relaxed structure and ground state", "method": {"name": "PBE0", "program": "dft", "in_general": "The crystal is relaxed with density functional theory in a plane-wave PAW code, using PBE0, a hybrid functional with a quarter of exact exchange, with spin. DFT starts from a learned potential's guess (PET-MAD or PET-OMat) where that lies near the starting structure, and from the starting structure too where the guess goes far. A few collinear magnetic orders are tried wherever a moment survives, and the relaxation keeps the starting symmetry unless such an order lowers it. All this is at 0 K, for perfectly ordered crystals, without zero-point energy, spin–orbit coupling, a Hubbard U or long-range dispersion forces. Here r²SCAN relaxes each crystal first and searches its magnetic orders. PBE0 then relaxes it again on a coarser k-mesh, and its energy is corrected to the usual mesh by the change that r²SCAN shows between the two. In HSE06, where we tested it, that leaves an error of about 2 meV per atom in an insulator, and up to 20 in a metal. Where both functionals give a crystal no moments and a gap of over 0.15 eV, and r²SCAN shows that the coarser mesh displaces its structure, that is corrected in the same way."}, "values": {"volume_Å3_per_atom": 12.33, "density_g_per_cm3": 5.17, "formation_energy_eV_per_atom": -2.888, "band_gap_eV": 3.4, "least_direct_gap_eV": 3.4, "magnetic_order": "ferrimagnetic", "net_spin_moment_μB_per_formula_unit": 1.33, "largest_atomic_spin_moment_μB": 3.24}, "structure": {"cell": {"a": 6.124, "c": 11.385}, "sites": [["Y", "2a", 0, 0, 0], ["Y", "4b", "1/3", "2/3", 0.0436], ["Mn", "6c", 0.3339, 0, 0.2751], ["O", "2a", 0, 0, 0.2982], ["O", "4b", "1/3", "2/3", 0.2562], ["O", "6c", 0.3074, 0, 0.1123], ["O", "6c", 0.359, 0, 0.4377]], "relaxed_in": "PBE0", "starting_structure": "a measured one from the Crystallography Open Database", "before_relaxation": {"space_group": "P6_3cm", "cell": {"a": 6.139, "c": 11.407}, "sites": [["Y", "2a", 0, 0, 0], ["Y", "4b", "1/3", "2/3", 0.0408], ["Mn", "6c", 0.3352, 0, 0.2743], ["O", "2a", 0, 0, 0.2961], ["O", "4b", "1/3", "2/3", 0.2557], ["O", "6c", 0.3083, 0, 0.1116], ["O", "6c", 0.3587, 0, 0.4371]]}}, "measured": ["Measured at 293 K: a = 6.139 Å and c = 11.407 Å (Acta Crystallographica C, 2001; COD 2011820). The relaxed volume is 0.7% smaller. In the measured cell, the relaxed fractional coordinates put every atom within 0.03 Å of its measured place."], "notes_on_the_results": {"notes": ["Relaxed YMnO₃: space group P6_3cm, 30 atoms in the primitive cell, 12.33 Å³ per atom, 5.17 g/cm³", "Neighbours: Y1 and Y2 have 7 O at 2.26 to 2.42 Å. Mn has 5 O (2 at 1.86, 2 at 2.05 and 1 at 2.06 Å) [MnO₅ trigonal bipyramid]. O1 and O2 have 3 Mn at 2.05 to 2.06 Å and 1 Y at 2.30 to 2.42 Å. O3 and O4 have 1 Mn at 1.86 Å and 3 Y at 2.26 to 2.31 Å. The shortest Y–Mn distance is 3.28 Å, Mn–Mn 3.53 Å and Y–Y 3.54 Å.", "Formation energy: −2.888 eV per atom, from hcp Y (space group P6_3/mmc, ferromagnetic in the lowest state that our search found in PBE0, unlike the real metal), antiferromagnetic δ-Mn (space group Im-3m, not its usual form) and O₂ molecules.", "Magnetism: undecided, since the lowest states are too close to rank with confidence. One has opposed spins and no net moment, and the results here are for another, which is ferrimagnetic, with a net moment of 1.33 μB per formula unit (μ₀M = 0.252 T). That doubt is from r²SCAN's search. Spins are opposed in 2/3 of the Mn–Mn pairs at 3.54 Å. The moments within atomic spheres, whose radii are about 0.4 of each atom's shortest bond and so grow with it, are Mn 3.24 and −3.20 μB. r²SCAN searched the magnetic orders from 13 collinear starts, and its best with opposed spins was then relaxed in PBE0, as were parallel spins. In PBE0 it lies 43 meV per Mn below them. In r²SCAN itself, the best order with opposed spins lies 39 meV per Mn below parallel spins. The parallel state has little or no gap there.", "r²SCAN had relaxed the crystal to 12.35 Å³ per atom.", "Band gap (PBE0): 3.40 eV, direct, at Γ. Both edges belong to the majority spin. On this structure r²SCAN's gap is 1.01 eV, and direct."], "on_the_method": {"caveats": ["Its ground state is ferrimagnetic by opposed spins, unequal in size or number, on sites that are all alike in the starting structure."]}}, "run_times": {"this_calculation": ["r²SCAN single point, 10 runs (spin-polarised): from 23 s (30 atoms, 32 k-points) to 9.3 min (60 atoms, 72 k-points) on 4 vCPUs, summing to 27 min.", "r²SCAN single point, 16 runs (spin-polarised): from 12 s (30 atoms, 100 k-points, light settings) to 68 s (30 atoms, 144 k-points) on 16 vCPUs, summing to 9.1 min.", "r²SCAN relaxation, 3 runs (30 atoms, spin-polarised, 5 steps): from 70 s (32 k-points) to 4.5 min (75 k-points) on 4 vCPUs, summing to 6.9 min.", "r²SCAN relaxation (60 atoms, 24 k-points, spin-polarised, 6 steps): 89 s on 16 vCPUs (AMD EPYC).", "PBE0 single point, 2 runs (30 atoms, 32 k-points, spin-polarised): 97 s to 2.7 min each on 32 vCPUs (AMD EPYC).", "PBE0 single point (30 atoms, 24 k-points, spin-polarised): 94 s on 16 vCPUs (Intel Xeon).", "PBEsol+U single point, 4 runs (30 atoms, spin-polarised): from 13 s (12 k-points) to 15 s (18 k-points) on 4 vCPUs (AMD EPYC), summing to 57 s.", "PBEsol+U search for the lowest filling of the orbitals, 2 runs (30 atoms, spin-polarised, light settings): 15 s (12 k-points) and 34 s (18 k-points) on 4 vCPUs (AMD EPYC).", "PBE0 single point, 2 runs (30 atoms, 32 k-points, spin-polarised): 3.0 to 4.9 min each on 32 vCPUs.", "PBE0 relaxation, 2 runs (30 atoms, 32 k-points, spin-polarised, 5 steps): 3.1 to 4.3 min each on 32 vCPUs.", "r²SCAN single point with band energies, 2 runs (30 atoms, 108 k-points, spin-polarised): 37 s (bands at 4 k-points) and 63 s (bands at 55 k-points) on 16 vCPUs (Intel Xeon).", "Together these used 17 vCPU-hours."]}}